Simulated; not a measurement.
{"formula": "Li2PdF5", "space_group": "Cmcm", "property": "magnetic ground state among collinear orders", "method": {"name": "r²SCAN", "program": "dft", "known_error": "On insulators without a U in our tests, it told rightly whether a magnet has a net moment or is an antiferromagnet in 124 of 135, missed measured ordered moments by 0.4 μB on average, and gave an order to 9 of 22 that really have none. Its competing phases and elements may have used any of our builds. Put on one zero, their energies agreed within 0.13 meV per atom in nine of ten, but about one magnetic run in fifty ended in another state."}, "notes": ["The moments are spins alone, and a site's is that within a sphere whose radius is about 0.4 of its atom's shortest bond."], "caution": "Some of these results are doubtful; see the notes after them.", "values": {"magnetic_order": "antiferromagnetic", "kind_of_order_is_decided_in_this_method": true, "net_moment_μB_per_formula_unit": 0.0, "site_moments_μB": {"Pd": [0.5, -0.5]}, "list_of_orders": [{"order": "the ground state's order (spins opposed in all of the Pd–Pd pairs at 4.19 Å, half at 5.29 Å, none at 6.40 Å and all at 7.42 Å)", "energy_meV_per_magnetic_atom": -78}, {"order": "spins opposed in all of the Pd–Pd pairs at 4.19 Å, half at 5.29 Å, none at 6.40 Å and none at 7.42 Å", "energy_meV_per_magnetic_atom": -78}, {"order": "spins opposed in all of the Pd–Pd pairs at 4.19 Å, half at 5.29 Å, half at 6.40 Å and half at 7.42 Å", "energy_meV_per_magnetic_atom": -78}, {"order": "spins opposed in all of the Pd–Pd pairs at 4.19 Å, half at 5.29 Å, all at 6.40 Å and none at 7.42 Å", "energy_meV_per_magnetic_atom": -78}, {"order": "parallel spins (0.1 μB on Pd)", "energy_meV_per_magnetic_atom": 0}]}, "structure": {"cell": {"a": 4.209, "b": 9.752, "c": 9.748}, "sites": [["Li", "8f", 0, 0.1196, 0.0819], ["Pd", "4c", 0, 0.7871, 0.25], ["F", "4c", 0, 0.2489, 0.25], ["F", "8f", 0, 0.0729, 0.6069], ["F", "8f", 0, 0.3478, 0.602]], "relaxed_in": "r²SCAN", "starting_structure": "a calculated one from the Alexandria database"}, "ground_state": {"method": "r²SCAN", "program": "dft", "energy_above_hull_meV_per_atom": 47}, "notes_on_the_results": {"notes": ["By their coarse meshes of k-points, the list's energies can be several meV off.", "Spins are opposed in all of the Pd–Pd pairs at 4.21 Å and in half at 5.31 Å. The spins form (110) layers 1.6 to 2.2 Å apart, two up and two down. The pairs that F bridges at over 140° are Pd–F–Pd at 4.21 Å (160°), all opposed.", "This is the lowest state found from 13 collinear starts. The list's distances and energies, per Pd, are from rougher runs with fewer k-points, on the structure relaxed from parallel spins. With the two compared states relaxed and with the full k-points, this state lies 87 meV per Pd below parallel spins. The list leaves out further states, from −78 up. In the list, the state at 0 is a metal.", "Without a U, the gap in r²SCAN of a compound with moments on an open d shell can be several times too narrow."]}}